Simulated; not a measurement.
{"formula": "La5Pb4", "space_group": "Pnma", "property": "electric field gradients and quadrupole couplings", "method": {"name": "r²SCAN", "program": "dft", "known_error": "In our tests on 74 crystals, none a known magnet or with a U, 83 quadrupole couplings lay typically 10% from the measured ones, but small ones can be far off, and in four salts with nearly degenerate d orbitals Fe's Mössbauer splittings were mostly 1.6 to 3 times too large."}, "notes": ["The gradients are for atoms at rest. Vzz is the tensor's principal value of largest size. A coupling is the size of eQVzz/h, for the isotope's tabulated quadrupole moment Q (Stone, IAEA, INDC(NDS)-0833, 2021). A site's number counts its element's sites in the structure's order.", "Spin–orbit coupling is left out, which can move the gradients at and beside Pb. In our tests it moved some heavy elements' by next to nothing, and Bi's in Bi₂Se₃ by over half.", "We haven't compared a gradient at Pb1, Pb2 and Pb3 with measurement, so the known error doesn't cover it.", "The gradients are those of the magnetic state, whose order, uneven filling of the orbitals or slight distortion can give a site a gradient or an asymmetry that the structure's symmetry forbids. Where it makes a site's atoms differ, the largest is given. An NQR line leaves out the hyperfine field of that order, which would split it."], "caution": "The crystal's structure or ground state is in some doubt; see the notes after the results.", "values": {"sites": {"La1": {"Vzz_1e21_V_per_m2": -1.97, "asymmetry": 0.48, "Vzz_axis": "along b (towards a neighbouring Pb)", "isotope": "139La", "quadrupole_coupling_size_MHz": 9.83, "highest_NQR_line_MHz": 2.06}, "La2": {"Vzz_1e21_V_per_m2": 7.67, "asymmetry": 0.15, "Vzz_axis": "at 70° to its shortest bond (to Pb)", "isotope": "139La", "quadrupole_coupling_size_MHz": 38.2, "highest_NQR_line_MHz": 8.16}, "La3": {"Vzz_1e21_V_per_m2": 6.46, "asymmetry": 0.38, "Vzz_axis": "at 73° to its shortest bond (to Pb)", "isotope": "139La", "quadrupole_coupling_size_MHz": 32.2, "highest_NQR_line_MHz": 6.79}, "Pb1": {"Vzz_1e21_V_per_m2": 41.9, "asymmetry": 0.12}, "Pb2": {"Vzz_1e21_V_per_m2": 40.7, "asymmetry": 0.1}, "Pb3": {"Vzz_1e21_V_per_m2": 17.3, "asymmetry": 0.62}}}, "structure": {"cell": {"a": 8.676, "b": 16.512, "c": 8.738}, "sites": [["La", "4c", 0.2282, 0.25, 0.0025], ["La", "8d", 0.0516, 0.1053, 0.6732], ["La", "8d", 0.102, 0.614, 0.8386], ["Pb", "4c", 0.0984, 0.25, 0.3778], ["Pb", "4c", 0.3545, 0.25, 0.6378], ["Pb", "8d", 0.2348, 0.0458, 0.0194]], "relaxed_in": "r²SCAN", "starting_structure": "a calculated one from the Materials Project"}, "ground_state": {"method": "r²SCAN", "program": "dft", "energy_above_hull_meV_per_atom": 2, "magnetic_order": "ferromagnetic", "kind_of_order_is_decided_in_this_method": false}, "notes_on_the_results": {"notes": ["At Pb1, Pb2 and Pb3, a coarser mesh of k-points may change the gradient by up to a quarter, or by 0.04 × 10²¹ V/m² where it is small.", "The remaining notes are on the crystal's structure and ground state.", "The magnetic order is undecided, since a rougher run with opposed spins, which are slight within the atomic spheres, ended near or below parallel spins and wasn't followed up. DFT often gives a metal weak moments that the real one lacks, so this one's may not be real."]}, "run_times": {"this_property": ["r²SCAN single point with electric field gradients, 2 runs (36 atoms, spin-polarised): 3.2 min (90 k-points) and 4.8 min (48 k-points) on 16 vCPUs."]}}